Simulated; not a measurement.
{"formula": "SrSi2O5", "space_group": "Cmce", "property": "Bader charges", "method": {"name": "r²SCAN, with Bader's analysis of the density", "program": "our DFT code", "known_error": "In our tests on over 100 crystals, our DFT code's and VASP's mean charges of an element differed by 0.01 e in the median, and by about 0.3 e at most, in perchlorates, where our DFT code's match a calculation with all the electrons."}, "notes": ["A Bader charge is not an oxidation state: in a salt it's usually smaller, and in an alloy it also counts how the atoms share the space.", "Our own script averages the atoms' charges, and gives any maximum of the density on a bond between two like atoms of a non-metal or metalloid to those atoms.", "The remaining notes are on the crystal's structure and ground state.", "The gap in r²SCAN is typically 20 to 30% too narrow, by our tests."], "caution": "The crystal's structure or ground state is in some doubt; see the notes after the results.", "structure": {"cell": {"a": 5.242, "b": 9.291, "c": 13.469}, "sites": [["Sr", "8f", 0, 0.1592, 0.0836], ["Si", "8f", 0, 0.0079, 0.6381], ["Si", "8f", 0, 0.1763, 0.8172], ["O", "8e", 0.25, 0.2516, 0.25], ["O", "8f", 0, 0.0143, 0.757], ["O", "8f", 0, 0.1627, 0.3977], ["O", "16g", 0.2455, 0.0923, 0.9065]], "relaxed_in": "r²SCAN", "starting_structure": "a measured one from the Crystallography Open Database"}, "values": {"mean_charges_e": {"Sr": 1.66, "Si": 3.32, "O": -1.66}, "mean_basin_volumes_Å3": {"Sr": 15.2, "Si": 2.7, "O": 12.3}}, "ground_state": {"method": "r²SCAN", "program": "our DFT code", "energy_above_hull_meV_per_atom": 117, "magnetic_order": "none"}, "notes_on_the_results": {"notes": ["The remaining notes are on the crystal's structure and ground state.", "Learned potentials relaxed some other structures of this formula and put them higher, and DFT didn't calculate them, so one may still be lower."]}, "run_times": {"this_property": ["Our DFT code, r²SCAN single point with Bader charges (32 atoms, 147 k-points): 14 s on 16 vCPUs (AMD EPYC)."]}}